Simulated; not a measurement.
{"formula": "Mg2AlCr3S8", "space_group": "R-3m", "property": "electric field gradients and quadrupole couplings", "method": {"name": "r²SCAN", "program": "dft", "known_error": "In our tests on 74 crystals, none a known magnet or with a U, 83 quadrupole couplings lay typically 10% from the measured ones, but small ones can be far off, and in four salts with nearly degenerate d orbitals Fe's Mössbauer splittings were mostly 1.6 to 3 times too large."}, "notes": ["The gradients are for atoms at rest. Vzz is the tensor's principal value of largest size. A coupling is the size of eQVzz/h, for the isotope's tabulated quadrupole moment Q (Stone, IAEA, INDC(NDS)-0833, 2021). A site's number counts its element's sites in the structure's order.", "The gradients are those of the magnetic state, whose order, uneven filling of the orbitals or slight distortion can give a site a gradient or an asymmetry that the structure's symmetry forbids. Where it makes a site's atoms differ, the largest is given. An NQR line leaves out the hyperfine field of that order, which would split it.", "The remaining notes are on the crystal's structure and ground state.", "r²SCAN can choose the wrong magnetic order, or give one to a crystal that really has none."], "caution": "The crystal's structure or ground state is in some doubt; see the notes after the results.", "values": {"sites": {"Mg": {"Vzz_1e21_V_per_m2": 0.126, "asymmetry": 0.0, "isotope": "25Mg", "quadrupole_coupling_size_MHz": 0.604, "highest_NQR_line_MHz": 0.181}, "Al": {"Vzz_1e21_V_per_m2": -0.31, "asymmetry": 0.0, "Vzz_axis": "along c", "isotope": "27Al", "quadrupole_coupling_size_MHz": 1.11, "highest_NQR_line_MHz": 0.332}, "Cr": {"Vzz_1e21_V_per_m2": -0.91, "asymmetry": 0.4, "isotope": "53Cr", "quadrupole_coupling_size_MHz": 3.31, "highest_NQR_line_MHz": 1.7}, "S1": {"Vzz_1e21_V_per_m2": -0.95, "asymmetry": 0.0, "isotope": "33S", "quadrupole_coupling_size_MHz": 1.59, "highest_NQR_line_MHz": 0.794}, "S2": {"Vzz_1e21_V_per_m2": -1.55, "asymmetry": 0.05, "isotope": "33S", "quadrupole_coupling_size_MHz": 2.6, "highest_NQR_line_MHz": 1.3}}}, "structure": {"cell": {"a": 7.209, "c": 17.569}, "sites": [["Mg", "6c", 0, 0, 0.3759], ["Al", "3a", 0, 0, 0], ["Cr", "9d", 0.5, 0, 0.5], ["S", "6c", 0, 0, 0.2377], ["S", "18h", 0.1499, 0.8501, 0.0872]], "relaxed_in": "r²SCAN", "starting_structure": "a calculated one from the Materials Project"}, "ground_state": {"method": "r²SCAN", "program": "dft", "energy_above_hull_meV_per_atom": 1, "magnetic_order": "antiferromagnetic"}, "notes_on_the_results": {"notes": ["By Löwdin's projections, Al's p orbital along the axis of Vzz holds 0.58 electrons, and the two across it 0.57 each on average. These counts move charge from anions to cations, so they compare only between sites with like neighbours, and to about 0.03 electron. In our tests an imbalance of under 0.2 electron followed the gradient poorly.", "The remaining notes are on the crystal's structure and ground state.", "Without a U, the gap in r²SCAN of a compound with moments on an open d shell can be several times too narrow."]}, "run_times": {"this_property": ["r²SCAN single point with electric field gradients (28 atoms, 98 k-points, spin-polarised): 24 s on 16 vCPUs (AMD EPYC).", "r²SCAN single point (28 atoms, 98 k-points, spin-polarised): 26 s on 16 vCPUs (AMD EPYC).", "Together these used 13 vCPU-minutes."]}}